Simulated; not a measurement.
{"formula": "KRhH2F8", "space_group": "P-1", "property": "Bader charges", "method": {"name": "r²SCAN+rVV10, with Bader's analysis of the density", "program": "our DFT code", "known_error": "In our tests on over 100 crystals, our DFT code's and VASP's mean charges of an element differed by 0.01 e in the median, and by about 0.3 e at most, in perchlorates, where our DFT code's match a calculation with all the electrons."}, "notes": ["Sites are numbered by element in the order of the structure's list, and are given only where an element's atoms differ by 0.05 e or more.", "A Bader charge is not an oxidation state: in a salt it's usually smaller, and in an alloy it also counts how the atoms share the space.", "Our own script averages the atoms' charges, and gives any maximum of the density on a bond between two like atoms of a non-metal or metalloid to those atoms.", "The remaining notes are on the crystal's structure and ground state.", "Without a U, the gap in r²SCAN+rVV10 of a compound with moments on an open d shell can be several times too narrow.", "r²SCAN+rVV10 can choose the wrong magnetic order, or give one to a crystal that really has none."], "caution": "The crystal's structure or ground state is in some doubt; see the notes after the results.", "values": {"mean_charges_e": {"K": 0.92, "Rh": 2.29, "H": 0.75, "F": -0.59}, "charges_of_unlike_sites_e": {"F1": -0.46, "F2": -0.55, "F3": -0.59, "F4": -0.77}, "mean_basin_volumes_Å3": {"K": 19.5, "Rh": 9.5, "H": 1.1, "F": 15.1}}, "structure": {"cell": {"a": 4.79, "b": 4.739, "c": 7.482, "alpha": 97.58, "beta": 90.32, "gamma": 110.29}, "sites": [["K", "1a", 0, 0, 0], ["Rh", "1b", 0, 0, 0.5], ["H", "2i", 0.43, 0.6629, 0.2001], ["F", "2i", 0.23, 0.7637, 0.4971], ["F", "2i", 0.2417, 0.2186, 0.331], ["F", "2i", 0.2388, 0.2616, 0.7011], ["F", "2i", 0.3059, 0.6491, 0.0976]], "relaxed_in": "r²SCAN+rVV10", "starting_structure": "a calculated one from the Alexandria database"}, "ground_state": {"method": "r²SCAN+rVV10", "program": "our DFT code", "energy_above_hull_meV_per_atom": 37, "magnetic_order": "antiferromagnetic"}, "notes_on_the_results": {"notes": ["The basins leave out 4% of the cell, where the density is under 0.001 electrons per bohr³.", "The remaining notes are on the crystal's structure and ground state.", "The ground state leaves out spin–orbit coupling, which is strong on Rh, and can change or remove the moments, and with them the order and any gap."]}, "run_times": {"this_property": ["Our DFT code, r²SCAN+rVV10 single point with Bader charges (24 atoms, 147 k-points, spin-polarised): 41 s on 16 vCPUs (AMD EPYC)."]}}